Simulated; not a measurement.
{"formula": "YNi2B2C", "space_group": "I4/mmm", "property": "the elastic constants, and the bulk, shear and Young's moduli", "method": {"name": "small strains, starting from the crystal as relaxed in r²SCAN+D3", "program": "our DFT code", "run_in": "r²SCAN+D3", "as_run": ["Our DFT code strained the relaxed crystal, in r²SCAN+D3."], "in_general": "The cell is strained slightly along each independent direction, its atoms are relaxed, and the elastic constants are read from the stresses, in the ground state's own method and magnetic order. The moduli are Hill's means for a dense polycrystal at 0 K. They say how a perfect crystal gives at first, and nothing of when it yields or breaks. Our DFT code, VASP or ABINIT gives the forces and stresses, and our own scripts fit the constants to them. Outside our DFT code they also relax the atoms, and they correct VASP's stress for its cutoff."}, "notes": ["Our DFT code strained the relaxed crystal, in r²SCAN+D3."], "structure": {"cell": {"a": 3.506, "c": 10.358}, "sites": [["Y", "2a", 0, 0, 0], ["Ni", "4d", 0, 0.5, 0.25], ["B", "4e", 0, 0, 0.3562], ["C", "2b", 0, 0, 0.5]], "relaxed_in": "r²SCAN+D3", "starting_structure": "a calculated one from the Materials Project"}, "values": {"bulk_modulus_in_GPa": 200, "shear_modulus_in_GPa": 84, "Young's_modulus_in_GPa": 220}, "notes_on_the_results": {"notes": ["Elastic constants in GPa (atoms relaxed under strains of about 2%, x along a and y in the plane of a and b): C₁₁ = 309, C₁₂ = 151, C₁₃ = 148, C₃₃ = 289, C₄₄ = 68.8, C₆₆ = 144.", "A polycrystal, by Hill's mean: bulk modulus 200 GPa, shear modulus 83.8 GPa, Young's modulus 220 GPa, Poisson's ratio 0.32."]}, "run_times": {"this_calculation": ["Our DFT code, r²SCAN+D3 relaxation in a fixed cell for the elastic constants, 4 runs (6 atoms, 19×19×19 k-mesh): from 52 s (5 steps) to 1.8 min (4 steps) on 16 vCPUs, summing to 4.8 min."]}}